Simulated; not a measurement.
{"formula": "BaAg2SnTeS3", "space_group": "P1", "property": "large polarons", "method": {"name": "r²SCAN+rVV10, by Fröhlich's model and Feynman's solution of it, from the band masses, the Born charges and the vibrations at Γ, with the response to a field in r²SCAN", "program": "dft", "known_error": "In our tests on six simple semiconductors and halides, the electrons' coupling lay within 20% of the value that follows from measurements in five (listed by Devreese, arXiv:cond-mat/0004497) and was half of it in CuCl (whose measured phonon we took from memory), and holes, edges of d or f bands and compounds of Pb, Bi or Po weren't tested."}, "notes": ["Spin–orbit coupling is left out. Where an edge is made of the levels of Sn or Te, other than s levels, it can change that carrier's mass severalfold, and the other values change with the mass.", "Masses are in electron masses, at the polar phonons' energy from each band edge, and α is the Fröhlich coupling. The model leaves out short-range forces, which can trap a carrier whatever its α.", "Here k is in the reciprocal vectors of the cell that is given.", "The remaining notes are on the crystal's structure and ground state.", "r²SCAN+rVV10 puts Cu's and Ag's filled d levels too high, so such a compound's gap is typically 0.6 to 1.1 eV too narrow, and can close."], "caution": "Some of these results are doubtful; see the notes after them.", "structure": {"cell": {"a": 6.389, "b": 6.461, "c": 6.669, "alpha": 112.55, "beta": 114.4, "gamma": 99.25}, "sites": [["Ag", "1a", 0, 0, 0], ["Ag", "1a", 0.3959, 0.3337, 0.018], ["Ba", "1a", 0.2113, 0.6538, 0.5408], ["Sn", "1a", 0.661, 0.1116, 0.4729], ["Te", "1a", 0.0372, 0.5102, 0.9189], ["S", "1a", 0.2908, 0.143, 0.4709], ["S", "1a", 0.6545, 0.1035, 0.1055], ["S", "1a", 0.7195, 0.7677, 0.5132]], "relaxed_in": "r²SCAN+rVV10", "starting_structure": "a calculated one from the Open Quantum Materials Database"}, "values": {"electron_frohlich_coupling": null, "electron_polaron_binding_meV": null, "electron_polaron_mass_m_e": null, "hole_frohlich_coupling": null, "hole_polaron_binding_meV": null, "hole_polaron_mass_m_e": null, "mean_longitudinal_polar_phonon_meV": null}, "ground_state": {"method": "r²SCAN+rVV10", "program": "dft", "energy_above_hull_meV_per_atom": 56, "magnetic_order": "none"}, "notes_on_the_results": {"notes": ["A polar vibration is so soft that the coupling depends on small errors in the forces. The lowest polar one lies at 26 cm⁻¹, and its kinetic energy is 83% Ag. Adding (2.5 meV)² to the square of each vibration's energy changes the coupling by more than our limit of 8%.", "ε∞ is 6.88 and ε₀ is 16.1, and 1/ε∞ − 1/ε₀, as a mean over directions, is 0.0800. The longitudinal polar modes that screen most lie between 4 and 44 meV. One mean stands for them only roughly. Of all this, only ε∞ counts as a value.", "Electrons, at Γ: the conductivity mass is 0.28, and α uses ⟨√m⟩² = 0.28. Summed over the polar modes, α is 1.38, and with a mean phonon of 16 meV the length √(ħ/2mω) is 29.4 Å. The polaron is bound by 21.8 meV, and its mass is 0.36. Another valley at the zone-boundary point k = (0.5, 0.5, −0.5), 0.12 eV further from the gap, is left out. None of these numbers for the electrons counts as a value, since they rest on that soft vibration.", "Holes, at the zone-boundary point k = (0.5, 0.5, −0.5): the conductivity mass is 0.44, and α uses ⟨√m⟩² = 0.47. Summed over the polar modes, α is 1.74, and with a mean phonon of 16 meV the length √(ħ/2mω) is 22.7 Å. The polaron is bound by 27.9 meV, and its mass is 0.64. With the band's anisotropy, the coupling is taken to add to the polaron's mass as α = 1.94 would in a round band. By direction and band, the masses run from about 0.28 to 0.86 or more, so one mass stands for them only roughly. None of these numbers for the holes counts as a value, since they rest on that soft vibration.", "With so narrow a calculated gap, ε∞ and a light band's mass can be far off, and the polarons' values with them."]}, "run_times": {"this_property": ["r²SCAN+rVV10 finite-difference Γ-point phonons with their ground state, 2 runs (8 atoms): 5.6 min (5×5×5 k-mesh) and 7.1 min (448 k-points) on 16 vCPUs.", "r²SCAN DFPT permittivity and Born charges with their ground state (8 atoms, 5×5×5 k-mesh, further k-points of its own for the field's response): 69 s on 16 vCPUs (Intel Xeon).", "r²SCAN+rVV10 single point with band energies, 5 runs (8 atoms, 5×5×5 k-mesh): from 5 s (bands at 1 k-point) to 26 s (bands at 189 k-points) on 16 vCPUs, summing to 55 s.", "Together these used 3.9 vCPU-hours."]}}